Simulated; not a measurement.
{"formula": "C13H10N2O8", "space_group": "P-1", "property": "band gap", "method": {"name": "HSE06, without phonons or spin–orbit coupling, but for the values that name the coupling", "program": "dft", "known_error": ""}, "notes": ["Coordinates of k are in the reciprocal axes of the conventional cell."], "structure": {"cell": {"a": 7.505, "b": 9.61, "c": 9.743, "alpha": 88.08, "beta": 67.23, "gamma": 70.16}, "sites": [["C", "2i", 0.0392, 0.3301, 0.0667], ["C", "2i", 0.2266, 0.7065, 0.3329], ["C", "2i", 0.2666, 0.5669, 0.7471], ["C", "2i", 0.2548, 0.0367, 0.6914], ["C", "2i", 0.2493, 0.8847, 0.4995], ["C", "2i", 0.2548, 0.0218, 0.5372], ["C", "2i", 0.2523, 0.2832, 0.4506], ["C", "2i", 0.2603, 0.1258, 0.4304], ["C", "2i", 0.2593, 0.8451, 0.3606], ["C", "2i", 0.2979, 0.6006, 0.8684], ["C", "2i", 0.279, 0.0818, 0.2887], ["C", "2i", 0.2838, 0.9427, 0.2507], ["C", "2i", 0.333, 0.8968, 0.0907], ["H", "2i", 0.0202, 0.3957, 0.2753], ["H", "2i", 0.0807, 0.6994, 0.0873], ["H", "2i", 0.2042, 0.2855, 0.0026], ["H", "2i", 0.239, 0.9575, 0.9297], ["H", "2i", 0.2354, 0.8082, 0.5835], ["H", "2i", 0.2276, 0.5154, 0.3991], ["H", "2i", 0.2802, 0.2333, 0.6575], ["H", "2i", 0.2992, 0.158, 0.2047], ["H", "2i", 0.3724, 0.5165, 0.6358], ["H", "2i", 0.4369, 0.5894, 0.8832], ["O", "2i", 0.1699, 0.69, 0.2344], ["O", "2i", 0.2031, 0.9867, 0.0395], ["O", "2i", 0.2066, 0.3713, 0.3606], ["O", "2i", 0.2625, 0.1566, 0.742], ["O", "2i", 0.2528, 0.9307, 0.7662], ["O", "2i", 0.2543, 0.6077, 0.4257], ["O", "2i", 0.2928, 0.3235, 0.5536], ["O", "2i", 0.4858, 0.7905, 0.0176], ["N", "2i", 0.0562, 0.6105, 0.7907], ["N", "2i", 0.1057, 0.6644, 0.9817]], "relaxed_in": "r²SCAN+rVV10", "starting_structure": "a measured one from the Crystallography Open Database"}, "values": {"band_gap_eV": 3.91, "gap_type": "direct", "valence_top_at": "zone-boundary point k = (0.5, 0, 0)", "conduction_bottom_at": "zone-boundary point k = (0.5, 0, 0)", "least_direct_gap_eV": 3.91, "band_gap_with_spin_orbit_eV": 3.91}, "ground_state": {"method": "r²SCAN+rVV10", "program": "dft", "energy_above_hull_meV_per_atom": 174, "band_gap_eV": 3.04, "magnetic_order": "none"}, "notes_on_the_results": {"notes": ["The valence bands are as high at a point near k = (0.32, −0.15, 0.22), to within 0.01 eV.", "Spin–orbit coupling doesn't change the gap in r²SCAN on this structure, and so is taken not to change HSE06's.", "The remaining notes are on the crystal's structure and ground state.", "Its volume ends 6% smaller than in the measured structure from which it began. The calculation leaves out thermal and zero-point expansion."]}, "run_times": {"this_property": ["HSE06 single point with band energies (66 atoms, 12 k-points, bands at 8 k-points): 53 s on 32 vCPUs (Intel Xeon).", "r²SCAN single point, 2 runs (66 atoms): 16 s (18 k-points) and 33 s (75 k-points) on 16 vCPUs (Intel Xeon).", "r²SCAN single point with band energies, 2 runs (66 atoms, 18 k-points): 29 s (bands at 47 k-points) and 66 s (bands at 90 k-points) on 16 vCPUs (Intel Xeon).", "r²SCAN+SOC single point with band energies (66 atoms, 18 k-points, with a search for the band edges over many further k-points): 19 s on 16 vCPUs (AMD EPYC).", "Together these used 72 vCPU-minutes.", "Of these, the runs added for a study of the band edges with spin–orbit coupling (methods run: r²SCAN, r²SCAN+SOC) used 43 vCPU-minutes.", "A calculation may also rest on runs that weren't added for it."]}}